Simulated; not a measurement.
{"formula": "HgScBr3", "space_group": "R-3", "property": "relaxed structure and formation energy", "method": {"name": "r²SCAN+rVV10", "program": "our DFT code"}, "notes": ["A learned potential took the relaxation's first steps, and DFT finished it. No distortion of lower symmetry was looked for, except any that an order of spins or orbitals brings, so the crystal may be unstable against one.", "The values with spin–orbit coupling rest on a further run, with no atom moved. All the others leave it out. In our tests on six compounds, our DFT code and VASP differed by 0.01 eV per atom on average in the coupling's effect on the formation energy.", "The hull is built from a list of measured and predicted phases of these elements, in the same method. Most of those were relaxed by a learned potential and then loosely by DFT, which in a few left the potential's cell as it was.", "In our tests the cohesive energies of 22 transition metals missed by 0.4 eV per atom on average, and a compound carries its elements' errors in proportion.", "Our list of phases has no other structure of this formula, so none was compared.", "The gap of a halide in r²SCAN+rVV10 is typically 25 to 35% too narrow, by our tests."], "structure": {"cell": {"a": 6.61, "c": 27.332}, "sites": [["Hg", "6c", 0, 0, 0.1637], ["Sc", "6c", 0, 0, 0.3332], ["Br", "18f", 0.0007, 0.3503, 0.0562]], "relaxed_in": "r²SCAN+rVV10", "before_relaxation": {"source": "a calculated one from the Alexandria database", "space_group": "R-3", "cell": {"a": 6.785, "c": 30.437}, "sites": [["Hg", "6c", 0, 0, 0.163], ["Sc", "6c", 0, 0, 0.3332], ["Br", "18f", 0.0004, 0.3606, 0.0507]]}}, "values": {"formation_energy_eV_per_atom": -1.469, "energy_above_hull_meV_per_atom": 94, "cohesive_energy_eV_per_atom": 3.35, "band_gap_eV": 1.42, "gap_is_direct": false, "least_direct_gap_eV": 1.77, "density_g_per_cm3": 4.67, "volume_Å3_per_atom": 34.47, "magnetic_order": "none", "formation_energy_with_spin_orbit_eV_per_atom": -1.448, "band_gap_with_spin_orbit_eV": 1.43, "least_direct_gap_with_spin_orbit_eV": 1.78, "dimensions_of_bonding": 3, "is_polar": false, "nearest_neighbours_Å": {"Sc–Br": 2.64, "Hg–Br": 3.74}, "neighbours": {"Hg": "6 Br (3 at 3.74 and 3 at 3.78 Å)", "Sc": "6 Br at 2.64 Å [ScBr₆ octahedron]", "Br": "2 Sc at 2.64 Å (92° apart) and 2 Hg at 3.74 and 3.78 Å"}, "shortest_distances_of_other_pairs_Å": {"Sc–Sc": 3.82, "Hg–Hg": 3.82}, "lowest_mixture_of_other_formulas": [{"formula": "ScBr3", "space_group": "R-3", "share_of_atoms": 0.8, "formation_energy_eV_per_atom": -1.954, "structure_is_by_analogy": true}, {"formula": "Hg", "share_of_atoms": 0.2}], "energy_above_that_mixture_meV_per_atom": 94}, "notes_on_the_results": {"notes": ["Through its 6 Br, Hg shares a face with 1 Sc, edges with 3 Hg, and corners with 9 Sc. Through its 6 Br, Sc shares a face with 1 Hg, edges with 3 Sc, and corners with 9 Hg.", "The crystal's strongest bonds, judged by their lengths, formed layers before its relaxation, and now form a three-dimensional network. A bond that joins them, Hg–Br, has shortened from 4.20 to 3.74 Å.", "The formation energy is relative to solid Hg, hcp Sc (ferromagnetic in r²SCAN+rVV10, unlike the real metal; the moments lower that metal by about 40 meV per Sc atom) and solid Br₂.", "No moments survive from a start with parallel spins.", "The band gap is indirect, from Γ to the zone-boundary point k = (0.5, 0, 0.5). The least direct gap lies at Γ. Here k is in the reciprocal axes of the conventional cell."], "on_the_method": {"known_error": "On compounds with a large volume per atom in our tests, it missed measured formation enthalpies by 0.06 eV per atom and volumes by 1.7% on average. Its competing phases and elements may have used any of our builds. Put on one zero, their energies agreed within 0.13 meV per atom in nine of ten, but about one magnetic run in fifty ended in another state."}}, "run_times": {"relaxation_and_ground_state": ["The learned potential PET-MAD, first guess at the structure, which DFT may not use (10 atoms): 13 s on 4 vCPUs (AMD EPYC).", "Our DFT code, r²SCAN+rVV10 single point, 2 runs (10 atoms): 9 s (25 k-points) and 26 s (32 k-points, spin-polarised) on 4 vCPUs (Intel Xeon).", "Our DFT code, r²SCAN+rVV10 relaxation, 2 runs (10 atoms): 9 s (32 k-points, 7 steps) and 11 s (196 k-points, 2 steps) on 16 vCPUs (Intel Xeon).", "Our DFT code, r²SCAN+rVV10 single point with band energies (10 atoms, 32 k-points, bands at 51 k-points): 4 s on 16 vCPUs (AMD EPYC).", "Our DFT code, r²SCAN+rVV10 single point with band energies (10 atoms, 32 k-points, bands at 25 k-points): 12 s on 4 vCPUs (Intel Xeon).", "Our DFT code, r²SCAN+rVV10+SOC single point with band energies (10 atoms, 25 k-points, bands at 8 k-points): 8 s on 16 vCPUs (Intel Xeon).", "Together these used 13 vCPU-minutes."]}}